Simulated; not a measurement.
{"formula": "Zr3Pd4Bi2Sb2", "space_group": "I-42m", "property": "surface energy and band edges", "of": {"face": "(1 0 0)", "termination": "2 Pd, with Zr3Bi2Sb2 at 1.52 Å beneath it as cut"}, "method": {"name": "r²SCAN on a slab, with HSE06 for the band edges that are marked so", "program": "dft", "known_error": "In our tests on ten faces, ionisation energies were on average 0.4 eV off in HSE06 and 0.8 in r²SCAN, and up to 1.1 and 1.7 too low (MgO), and seven faces' affinities 0.3 and 0.4 eV off on average, and up to 0.9 and 1.2; the surface energy is untested."}, "notes": ["The band edges are the crystal's own, and leave out the face's states in the gap.", "The cut parts a slightly buckled plane of atoms, and a face that ends in the whole plane can have very different values.", "The slab is bare and stoichiometric. A learned potential (PET-OMat) chose its cut and starting positions, from which r²SCAN relaxed it, with its middle held. A reconstruction may have been missed.", "The remaining notes are on the crystal's structure and ground state.", "Without spin–orbit coupling, the gap in r²SCAN of a compound of Pb, Bi or Po can be far wider than the real one, as it is in PbTe and Bi₂Te₃."], "values": {"surface_energy_J_per_m2": 1.25, "ionisation_energy_eV": 4.13, "electron_affinity_eV": 3.63, "ionisation_energy_hse06_eV": 4.16, "electron_affinity_hse06_eV": 3.58, "gap_at_face_eV": 0.18, "filled_surface_states_above_valence_top_eV": 0.15, "empty_surface_states_below_conduction_bottom_eV": 0.17, "tensile_surface_stress_averaged_over_directions_N_per_m": 1.2, "outer_atoms_move_out_from_slab_middle_A": {"Pd": -0.23}}, "structure": {"cell": {"a": 6.389, "c": 12.739}, "sites": [["Zr", "2a", 0, 0, 0], ["Zr", "4d", 0, 0.5, 0.25], ["Pd", "8i", 0.2383, 0.2383, 0.1331], ["Bi", "4c", 0, 0.5, 0], ["Sb", "4e", 0, 0, 0.2604]], "relaxed_in": "r²SCAN", "starting_structure": "a calculated one from the Open Quantum Materials Database", "slab": {"atoms": 66, "thickness_A": 19.2, "surface_cell": {"a": 6.39, "b": 12.74, "gamma": 90.0}}}, "ground_state": {"method": "r²SCAN", "program": "dft", "energy_above_hull_meV_per_atom": 0, "magnetic_order": "none"}, "notes_on_the_results": {"notes": ["The cut breaks 4.9 Pd–Bi (2.83 Å), 4.9 Pd–Sb (2.73 Å), 4.9 Zr–Pd (2.71 Å), 4.9 Zr–Sb (3.20 Å) and 2.5 Zr–Bi (3.19 Å) bonds per nm², for the two new faces together.", "The values leave out spin–orbit coupling, which takes the crystal's gap from 0.50 to 0.49 eV, and can move both band edges."]}, "run_times": {"this_property": ["The learned potential PET-OMat, first guess at the structure, which DFT may not use (11 atoms): 5 s on 4 vCPUs (AMD EPYC).", "The learned potential PET-OMat, screening and relaxations of candidate slabs, 3 runs (at most 128 atoms): from 70 s (1 face) to 4.9 min (12 faces) on 16 vCPUs (AMD EPYC), summing to 7.6 min.", "r²SCAN relaxation in a fixed cell, 11 runs (cell with vacuum): from 27 s (22 atoms, 30 k-points, 2 steps) to 3.7 min (66 atoms, 18 k-points, 4 steps) on 16 vCPUs, summing to 14 min.", "r²SCAN single point, 22 runs: from 14 s (11 atoms, 165 k-points) to 3.9 min (66 atoms, 45 k-points, cell with vacuum) on 16 vCPUs, summing to 24 min.", "r²SCAN single point, 3 runs: from 40 s (11 atoms, 150 k-points) to 61 s (44 atoms, 6 k-points, cell with vacuum) on 4 vCPUs (Intel Xeon), summing to 2.5 min.", "r²SCAN single point with band energies, 2 runs (66 atoms, bands at 14 k-points, cell with vacuum): 97 s (15 k-points) and 3.8 min (36 k-points) on 16 vCPUs (AMD EPYC).", "r²SCAN single point with band energies (11 atoms, 75 k-points, bands at 1 k-point): 12 s on 4 vCPUs (Intel Xeon).", "HSE06 single point with band energies (11 atoms, 75 k-points, bands at 6 k-points): 46 s on 16 vCPUs (AMD EPYC).", "HSE06 single point, 4 runs (cell with vacuum): from 93 s (22 atoms, 12 k-points) to 7.6 min (44 atoms, 8 k-points) on 16 vCPUs (AMD EPYC), summing to 18 min.", "Together these used 19 vCPU-hours.", "These runs were for 6 cuts of its faces together."]}}